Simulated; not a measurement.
{"material": "Ti₂Ga₃ on Cd₂SeTe(110)", "family": "metallic compounds on III–V and II–VI semiconductors", "design": {"semiconductor": "Cd2SeTe", "face": "(110)", "contact": "Ti2Ga3"}, "name": "Ti₂Ga₃ on Cd₂SeTe(110)", "semiconductor": "Cd2SeTe", "semiconductor_face": "(110)", "contact": "Ti2Ga3", "contact_structure": "relaxed from COD 1522704", "contact_space_group": "P4/m", "spin": "none, so any magnetic order is left out", "terminating_element": null, "segregated_element": null, "method": "Periodic cells of alternating semiconductor and contact, each with two interfaces and its own orientation of the contact, which takes the strain. The learned potential PET-MAD chose each cell's endings and arrangement. Our DFT code then relaxed all but the semiconductor's middle in r²SCAN (PAW, 480 eV). A barrier joins r²SCAN's Fermi level to the bulk's HSE06 band edges through the electrostatic potential in that middle, with spin–orbit coupling in the valence edge. It and the interface energy are means of the cell's two interfaces. The interface energy is against the bulk semiconductor and the strained contact, whose strain energy is the learned potential's, at the chemical potentials given, which are in the middle of any range that is left free, and against the pure element for any added atoms. That with no reservoir has each cell at the potentials that favour it least, of those that the two crystals allow with the difference between the two mixed elements held as given. A relaxation has settled once its forces are under 0.12 eV/Å and the next step promises under 0.03 eV, or once they are under 0.35 eV/Å and two steps have gained under 0.03 eV.", "check_against_measurements": {"summary": "This method failed its comparison with measurements on such contacts. Against 47 published barriers of cleanly laid contacts on III–V crystals, nearly all pure metals and two on an antimony-covered face, it was 0.30 eV off (root mean square), and 0.19 eV too low on average. The difference between two contacts on one crystal was 0.22 eV off, which is worse than the 0.17 eV of predicting none, though the difference between two semiconductors under one metal did beat that. These compounds, the ordered alloys and interface energies are unchecked. So these values are this method's, and aren't known to be a real contact's.", "properties": {}}, "notes": ["every interface is clean and at 0 K; the search lets the outer 3 to 4 Å of each crystal mix, which for a reactive metal can take up most or all of the contact, as that may be only 11 Å thick", "the search is short and can miss the lowest arrangement, and the barriers have no image lowering or band bending", "the k-mesh is shifted to leave out the zone's centre, so states at a band's very edge aren't sampled; a negative barrier means that the Fermi level lies in the band, and its size is rough", "VASP supplied the band edges' small steps from the k-mesh to the true extrema, and the spin–orbit shift", "the two mixed elements' chemical potentials differ as the energies of formation of CdSe and CdTe do, or as nearly as the contact allows", "Cd₂SeTe is an ordered crystal, which stands for the alloy with equal parts", "a parent compound's calculated gap is 0.2 to 0.4 eV too narrow, so this crystal's is probably narrower than the real alloy's", "the comparison with measurements above has no II–VI crystal; in a separate one, electron barriers on ZnS, ZnTe and CdTe were nearly 0.4 eV too low"], "caution": "Some of these results are doubtful; see the notes after them.", "electron_barrier_eV": -0.22, "hole_barrier_eV": 1.32, "hse06_band_gap_eV": 1.1, "interface_energy_J_per_m2": 0.75, "interface_energy_with_no_reservoir_J_per_m2": 1.33, "values_are": "means over the cells", "cells_without_a_result": 0, "barrier_standard_error_eV": 0.09, "barrier_standard_error_is": "from these cells' scatter", "chemical_potentials_against_the_elements_eV": {"Cd": -0.55, "Se": -0.95, "Te": -0.55, "Ti": -0.64, "Ga": -0.43}, "cells": [{"contact_face": "(111)", "contact_strains_percent": [6.5, 2.0], "area_angstrom2": 56.9, "formula": "Cd18Ga28Se13Te12Ti20", "electron_barrier_eV": -0.0, "hole_barrier_eV": 1.1, "interface_energy_J_per_m2": 0.55, "rough_electron_barriers_at_the_semiconductors_upper_and_lower_faces_from_the_field_in_its_middle_eV": [-0.1, 0.1], "k_mesh": [4, 4, 1], "largest_force_eV_per_angstrom": 0.114, "relaxation_settled": true, "thickest_mixed_layer_angstrom": 0.2, "contact_atoms": 48, "contact_atoms_over_3.6_angstrom_from_the_semiconductors": 30, "structure_from_the_learned_potential": {"lattice_angstrom": [[4.501, 6.324, 0.0], [-4.501, 6.324, 0.0], [2.319, -1.439, 39.462]], "species": ["Ga", "Ti", "Ga", "Ti", "Ga", "Ga", "Ga", "Ga", "Ti", "Ti", "Ga", "Ti", "Se", "Se", "Se", "Te", "Te", "Te", "Cd", "Cd", "Se", "Cd", "Se", "Cd", "Cd", "Te", "Cd", "Te", "Se", "Cd", "Se", "Cd", "Cd", "Te", "Cd", "Te", "Se", "Cd", "Se", "Cd", "Cd", "Te", "Cd", "Te", "Se", "Cd", "Se", "Cd", "Cd", "Cd", "Te", "Te", "Se", "Se", "Ga", "Ti", "Te", "Ga", "Ti", "Ga", "Ti", "Ti", "Ga", "Ga", "Ti", "Ga", "Ga", "Ga", "Ti", "Ga", "Ti", "Ga", "Ti", "Ga", "Ti", "Ga", "Ga", "Ga", "Ti", "Ga", "Ti", "Ga", "Ti", "Ga", "Ti", "Ga", "Ga", "Ga", "Ti", "Ga", "Ti"], "cartesian_positions_angstrom": [[-1.724, 7.188, -17.027], [-2.469, 4.336, -16.79], [0.799, 8.036, -16.464], [0.327, 5.285, -16.144], [-0.777, 2.443, -16.047], [2.891, 5.856, -15.577], [-2.596, 9.187, -15.39], [0.193, 10.138, -14.842], [-3.834, 6.856, -14.811], [-0.932, 7.303, -14.315], [-1.69, 4.38, -14.261], [2.02, 7.863, -14.075], [0.928, 5.59, -13.628], [-0.444, 2.183, -13.003], [-2.518, 6.139, -12.75], [0.058, 9.06, -12.468], [-2.249, 8.008, -9.258], [2.265, 7.983, -9.264], [0.014, 0.334, -8.35], [0.001, 6.678, -8.349], [0.005, 10.983, -6.674], [2.247, 3.17, -6.881], [-0.005, 4.669, -6.68], [-2.246, 3.156, -6.888], [0.0, 12.537, -4.5], [-2.25, 7.905, -4.5], [0.0, 6.213, -4.5], [2.25, 7.905, -4.5], [0.0, 11.068, -2.25], [2.25, 3.273, -2.25], [0.0, 4.744, -2.25], [-2.25, 3.273, -2.25], [0.0, 12.537, 0.0], [-2.25, 7.905, 0.0], [0.0, 6.213, 0.0], [2.25, 7.905, 0.0], [0.0, 11.068, 2.25], [2.25, 3.273, 2.25], [0.0, 4.744, 2.25], [-2.25, 3.273, 2.25], [0.0, 12.537, 4.5], [-2.25, 7.905, 4.5], [0.0, 6.213, 4.5], [2.25, 7.905, 4.5], [0.012, 11.126, 6.77], [2.299, 3.285, 6.743], [-0.016, 4.628, 6.687], [-2.313, 3.203, 6.803], [0.02, 0.412, 8.588], [0.138, 5.968, 8.961], [-1.998, 7.946, 9.028], [2.111, 7.977, 9.159], [0.248, 3.977, 10.962], [3.192, 4.987, 11.558], [0.757, 8.97, 11.715], [-2.084, 8.865, 11.738], [-2.798, 5.885, 11.891], [-0.247, 6.722, 12.578], [-1.442, 3.569, 12.738], [2.459, 7.267, 13.039], [1.362, 4.634, 13.422], [-0.174, 11.327, 13.851], [0.562, 1.811, 13.792], [-1.301, 8.764, 14.312], [-1.979, 5.984, 14.635], [1.536, 9.472, 14.928], [0.598, 6.53, 15.19], [-0.397, 3.737, 15.38], [3.175, 7.176, 15.615], [2.481, 4.415, 15.935], [-3.105, 8.091, 16.422], [0.599, 11.496, 16.582], [-0.188, 8.56, 16.804], [-1.306, 5.914, 17.235], [-1.978, 3.142, 17.563], [1.567, 6.628, 17.816], [0.597, 3.741, 18.064], [-0.373, 0.858, 18.257], [-1.328, 10.683, 18.542], [-1.994, 7.919, 18.884], [-3.105, 5.273, 19.305], [0.617, 8.659, 19.502], [-0.186, 5.724, 19.712], [-1.287, 3.089, 20.167], [2.535, 6.624, 20.422], [1.58, 3.817, 20.734], [0.594, 0.972, 20.886], [-0.334, 10.706, 21.164], [-1.288, 7.876, 21.457], [-1.943, 5.08, 21.83], [1.356, 8.781, 22.211]]}, "structure_relaxed_in_r2scan": {"lattice_angstrom": [[4.501, 6.324, 0.0], [-4.501, 6.324, 0.0], [2.292, -1.399, 39.474]], "species": ["Ga", "Ti", "Ga", "Ti", "Ga", "Ga", "Ga", "Ga", "Ti", "Ti", "Ga", "Ti", "Se", "Se", "Se", "Te", "Te", "Te", "Cd", "Cd", "Se", "Cd", "Se", "Cd", "Cd", "Te", "Cd", "Te", "Se", "Cd", "Se", "Cd", "Cd", "Te", "Cd", "Te", "Se", "Cd", "Se", "Cd", "Cd", "Te", "Cd", "Te", "Se", "Cd", "Se", "Cd", "Cd", "Cd", "Te", "Te", "Se", "Se", "Ga", "Ti", "Te", "Ga", "Ti", "Ga", "Ti", "Ti", "Ga", "Ga", "Ti", "Ga", "Ga", "Ga", "Ti", "Ga", "Ti", "Ga", "Ti", "Ga", "Ti", "Ga", "Ga", "Ga", "Ti", "Ga", "Ti", "Ga", "Ti", "Ga", "Ti", "Ga", "Ga", "Ga", "Ti", "Ga", "Ti"], "cartesian_positions_angstrom": [[-1.708, 7.213, -17.046], [-2.455, 4.309, -16.785], [0.809, 8.074, -16.442], [0.328, 5.318, -16.155], [-0.742, 2.455, -15.961], [2.867, 5.924, -15.687], [-2.59, 9.191, -15.419], [0.091, 10.205, -14.836], [-3.789, 6.764, -14.807], [-0.932, 7.354, -14.33], [-1.77, 4.427, -14.259], [1.966, 7.841, -14.056], [0.919, 5.532, -13.677], [-0.428, 2.022, -13.028], [-2.415, 6.137, -12.694], [0.044, 9.126, -12.483], [-2.256, 8.006, -9.241], [2.26, 7.976, -9.249], [0.01, 0.322, -8.349], [-0.004, 6.666, -8.353], [0.006, 10.982, -6.662], [2.246, 3.178, -6.877], [-0.006, 4.669, -6.67], [-2.247, 3.16, -6.887], [0.0, 12.537, -4.5], [-2.25, 7.905, -4.5], [0.0, 6.213, -4.5], [2.25, 7.905, -4.5], [0.0, 11.068, -2.25], [2.25, 3.273, -2.25], [0.0, 4.744, -2.25], [-2.25, 3.273, -2.25], [0.0, 12.537, 0.0], [-2.25, 7.905, 0.0], [0.0, 6.213, 0.0], [2.25, 7.905, 0.0], [0.0, 11.068, 2.25], [2.25, 3.273, 2.25], [0.0, 4.744, 2.25], [-2.25, 3.273, 2.25], [0.0, 12.537, 4.5], [-2.25, 7.905, 4.5], [0.0, 6.213, 4.5], [2.25, 7.905, 4.5], [0.022, 11.112, 6.746], [2.294, 3.295, 6.742], [-0.022, 4.627, 6.667], [-2.311, 3.186, 6.819], [0.03, 0.391, 8.565], [0.141, 5.981, 8.938], [-2.006, 7.945, 8.996], [2.138, 7.96, 9.154], [0.24, 3.982, 10.942], [3.19, 5.012, 11.581], [0.763, 8.929, 11.788], [-2.098, 8.899, 11.737], [-2.762, 5.904, 11.888], [-0.239, 6.71, 12.594], [-1.426, 3.581, 12.749], [2.49, 7.264, 13.032], [1.348, 4.604, 13.443], [-0.178, 11.333, 13.869], [0.565, 1.8, 13.767], [-1.316, 8.753, 14.309], [-1.965, 5.955, 14.652], [1.527, 9.484, 14.942], [0.594, 6.512, 15.205], [-0.393, 3.678, 15.374], [3.139, 7.164, 15.621], [2.517, 4.391, 15.942], [-3.102, 8.079, 16.416], [0.598, 11.486, 16.603], [-0.198, 8.558, 16.805], [-1.319, 5.921, 17.25], [-1.95, 3.15, 17.549], [1.579, 6.668, 17.848], [0.595, 3.742, 18.064], [-0.373, 0.833, 18.25], [-1.361, 10.686, 18.552], [-1.986, 7.913, 18.889], [-3.112, 5.267, 19.325], [0.598, 8.666, 19.504], [-0.186, 5.745, 19.702], [-1.308, 3.113, 20.166], [2.56, 6.63, 20.444], [1.561, 3.848, 20.757], [0.605, 0.973, 20.919], [-0.365, 10.696, 21.149], [-1.313, 7.895, 21.484], [-1.932, 5.092, 21.836], [1.352, 8.789, 22.178]]}}, {"contact_face": "(001)", "contact_strains_percent": [1.3, -3.9], "area_angstrom2": 113.9, "formula": "Cd47Ga57Se26Te25Ti48", "electron_barrier_eV": -0.38, "hole_barrier_eV": 1.48, "interface_energy_J_per_m2": 0.79, "rough_electron_barriers_at_the_semiconductors_upper_and_lower_faces_from_the_field_in_its_middle_eV": [-0.45, -0.31], "k_mesh": [4, 2, 1], "largest_force_eV_per_angstrom": 0.111, "relaxation_settled": true, "thickest_mixed_layer_angstrom": 0.0, "contact_atoms": 105, "contact_atoms_over_3.6_angstrom_from_the_semiconductors": 75, "structure_from_the_learned_potential": {"lattice_angstrom": [[0.0, 6.324, 0.0], [-18.003, 0.0, 0.0], [-2.97, 2.857, 41.424]], "species": ["Ga", "Ga", "Ga", "Ga", "Ga", "Ga", "Ga", "Ga", "Ga", "Ga", "Ga", "Ga", "Ga", "Ga", "Ga", "Ti", "Ti", "Ti", "Ti", "Ti", "Ti", "Ti", "Ti", "Ti", "Ti", "Ti", "Ga", "Ti", "Ga", "Ga", "Se", "Se", "Se", "Se", "Se", "Cd", "Cd", "Cd", "Te", "Cd", "Te", "Cd", "Te", "Te", "Cd", "Cd", "Se", "Cd", "Se", "Cd", "Se", "Cd", "Se", "Cd", "Cd", "Te", "Cd", "Te", "Cd", "Te", "Cd", "Te", "Se", "Cd", "Se", "Cd", "Se", "Cd", "Se", "Cd", "Cd", "Te", "Cd", "Te", "Cd", "Te", "Cd", "Te", "Se", "Cd", "Se", "Cd", "Se", "Cd", "Se", "Cd", "Cd", "Te", "Cd", "Te", "Cd", "Te", "Cd", "Te", "Se", "Cd", "Se", "Cd", "Se", "Cd", "Se", "Cd", "Cd", "Cd", "Cd", "Te", "Cd", "Te", "Te", "Te", "Cd", "Se", "Se", "Se", "Cd", "Cd", "Se", "Cd", "Cd", "Cd", "Cd", "Cd", "Te", "Te", "Te", "Te", "Te", "Se", "Ti", "Ga", "Ti", "Ti", "Ti", "Ti", "Ti", "Ti", "Ti", "Ga", "Ti", "Ti", "Ti", "Ga", "Ti", "Ga", "Ga", "Ga", "Ga", "Ga", "Ga", "Ga", "Ga", "Ga", "Ga", "Ga", "Ga", "Ga", "Ga", "Ga", "Ti", "Ti", "Ti", "Ti", "Ti", "Ti", "Ti", "Ti", "Ti", "Ti", "Ti", "Ti", "Ga", "Ga", "Ga", "Ga", "Ga", "Ga", "Ga", "Ga", "Ga", "Ga", "Ga", "Ga", "Ga", "Ga", "Ga", "Ga", "Ga", "Ga", "Ti", "Ti", "Ti", "Ti", "Ti", "Ti", "Ti", "Ti", "Ti", "Ti", "Ti", "Ti", "Ga", "Ga", "Ga"], "cartesian_positions_angstrom": [[-8.872, 4.143, -15.444], [-17.257, 5.284, -15.416], [-12.403, 2.747, -15.433], [-10.166, 1.495, -15.428], [-13.666, 0.134, -15.418], [-0.39, 2.762, -15.409], [-7.669, 0.163, -15.417], [-5.271, 5.322, -15.398], [-11.285, 5.301, -15.405], [-6.382, 2.851, -15.403], [-14.882, 4.079, -15.4], [-16.132, 1.478, -15.394], [-2.884, 4.121, -15.391], [-1.668, 0.142, -15.387], [-4.128, 1.524, -15.384], [-6.009, 0.988, -13.525], [-10.457, 3.419, -13.482], [-17.973, 0.873, -13.468], [-9.479, 6.101, -13.469], [-13.068, 4.371, -13.45], [-12.101, 0.912, -13.438], [-16.574, 3.389, -13.412], [-1.096, 4.472, -13.406], [-15.359, 6.031, -13.394], [-7.206, 4.488, -13.374], [-3.434, 6.056, -13.358], [-8.307, 2.047, -13.354], [-4.481, 3.488, -13.34], [-2.282, 2.034, -13.32], [-14.393, 2.147, -13.207], [-5.528, 5.648, -11.76], [-17.234, 5.394, -11.749], [-13.444, 5.962, -11.59], [-2.727, 4.349, -11.524], [-9.093, 4.622, -11.484], [-6.318, 2.632, -11.214], [-12.001, 2.889, -11.168], [-0.318, 2.491, -11.13], [-15.819, 1.897, -9.243], [-9.078, 6.16, -9.19], [-2.146, 1.475, -9.114], [-4.461, 6.179, -9.037], [-11.26, 1.602, -8.838], [-6.799, 1.474, -8.788], [-13.668, 0.136, -8.812], [-17.785, -0.008, -8.658], [-13.542, 4.772, -6.78], [-15.732, 3.199, -6.771], [-9.01, 4.818, -6.82], [-11.236, 3.379, -6.646], [-4.467, 4.708, -6.808], [-6.782, 3.362, -6.664], [0.001, 4.64, -6.686], [-2.268, 3.15, -6.834], [-13.502, 6.213, -4.5], [-15.753, 1.58, -4.5], [-9.002, 6.213, -4.5], [-11.252, 1.58, -4.5], [-4.501, 6.213, -4.5], [-6.751, 1.58, -4.5], [0.0, 6.213, -4.5], [-2.25, 1.58, -4.5], [-13.502, 4.744, -2.25], [-15.753, 3.273, -2.25], [-9.002, 4.744, -2.25], [-11.252, 3.273, -2.25], [-4.501, 4.744, -2.25], [-6.751, 3.273, -2.25], [0.0, 4.744, -2.25], [-2.25, 3.273, -2.25], [-13.502, 6.213, 0.0], [-15.753, 1.58, 0.0], [-9.002, 6.213, 0.0], [-11.252, 1.58, 0.0], [-4.501, 6.213, 0.0], [-6.751, 1.58, 0.0], [0.0, 6.213, 0.0], [-2.25, 1.58, 0.0], [-13.502, 4.744, 2.25], [-15.753, 3.273, 2.25], [-9.002, 4.744, 2.25], [-11.252, 3.273, 2.25], [-4.501, 4.744, 2.25], [-6.751, 3.273, 2.25], [0.0, 4.744, 2.25], [-2.25, 3.273, 2.25], [-13.502, 6.213, 4.5], [-15.753, 1.58, 4.5], [-9.002, 6.213, 4.5], [-11.252, 1.58, 4.5], [-4.501, 6.213, 4.5], [-6.751, 1.58, 4.5], [0.0, 6.213, 4.5], [-2.25, 1.58, 4.5], [-13.53, 4.746, 6.768], [-15.716, 3.186, 6.794], [-8.979, 4.708, 6.722], [-11.282, 3.304, 6.707], [-4.522, 4.773, 6.781], [-6.717, 3.226, 6.765], [0.018, 4.65, 6.681], [-2.295, 3.285, 6.72], [-8.977, 0.051, 8.764], [-17.992, 6.174, 8.813], [-4.473, 6.262, 9.0], [-11.307, 1.557, 8.938], [-13.54, 6.17, 9.031], [-2.206, 1.553, 8.958], [-15.775, 1.523, 9.113], [-6.714, 1.677, 9.15], [-11.135, 3.316, 11.046], [-9.124, 5.037, 11.069], [-0.017, 4.723, 11.066], [-13.556, 4.461, 11.129], [-6.79, 3.628, 11.169], [-2.192, 3.178, 11.181], [-4.33, 4.76, 11.23], [-15.896, 3.133, 11.401], [-0.281, 5.742, 13.466], [-9.464, 5.989, 13.569], [-3.454, 5.439, 13.692], [-13.337, 4.595, 13.728], [-10.534, 2.56, 13.834], [-5.926, 1.038, 13.873], [-13.955, 1.283, 13.93], [-2.274, 2.13, 13.993], [-7.125, 4.118, 14.013], [-16.698, 2.926, 14.108], [-16.085, 1.076, 15.878], [-11.264, 5.036, 15.915], [-9.045, 3.736, 15.904], [-1.515, 6.314, 15.905], [-12.43, 2.624, 15.911], [-4.09, 1.061, 15.938], [-7.472, 6.221, 15.942], [-0.392, 2.676, 15.974], [-15.053, 3.694, 15.971], [-17.263, 5.095, 15.988], [-10.068, 0.998, 16.027], [-2.928, 3.82, 16.061], [-6.395, 2.618, 16.074], [-5.17, 4.962, 16.111], [-13.529, 6.142, 16.093], [-17.856, 0.68, 17.944], [-10.645, 3.003, 17.948], [-8.254, 1.815, 17.953], [-14.256, 1.804, 17.955], [-9.364, 5.611, 17.965], [-2.228, 1.854, 17.967], [-7.147, 4.352, 17.974], [-5.848, 0.656, 17.98], [-1.096, 4.402, 17.98], [-15.394, 5.64, 17.978], [-16.624, 2.993, 17.976], [-3.317, 5.71, 17.987], [-13.142, 4.284, 17.977], [-11.857, 0.652, 17.973], [-4.6, 3.007, 17.999], [-7.496, 6.244, 19.984], [-1.486, 6.269, 19.998], [-13.5, 6.232, 19.959], [-6.418, 2.63, 19.97], [-0.409, 2.627, 19.973], [-12.423, 2.61, 19.981], [-8.995, 3.734, 19.978], [-2.976, 3.756, 19.976], [-14.999, 3.722, 19.984], [-10.067, 1.036, 19.962], [-4.055, 1.057, 19.999], [-16.07, 1.036, 19.992], [-5.234, 5.003, 20.017], [-17.244, 4.996, 20.004], [-11.245, 4.983, 20.007], [-5.853, 0.67, 21.994], [-17.855, 0.657, 21.999], [-11.857, 0.661, 21.985], [-10.623, 3.006, 21.99], [-4.624, 3.013, 21.997], [-16.633, 2.997, 21.994], [-7.129, 4.343, 21.994], [-1.132, 4.335, 21.999], [-13.133, 4.337, 21.989], [-8.238, 1.84, 21.989], [-2.236, 1.838, 22.002], [-14.242, 1.82, 21.994], [-9.35, 5.652, 21.99], [-3.349, 5.648, 22.001], [-15.347, 5.642, 21.994], [-7.49, 6.265, 24.001], [-1.496, 6.237, 24.006], [-13.496, 6.245, 24.008], [-6.416, 2.626, 24.009], [-0.412, 2.604, 24.011], [-12.417, 2.626, 23.995], [-8.98, 3.758, 24.023], [-2.984, 3.73, 24.023], [-14.993, 3.725, 23.998], [-10.058, 1.057, 23.995], [-4.069, 1.042, 24.015], [-16.067, 1.026, 24.008], [-5.239, 4.994, 23.998], [-17.247, 4.978, 23.974], [-11.235, 5.002, 23.959]]}, "structure_relaxed_in_r2scan": {"lattice_angstrom": [[0.0, 6.324, 0.0], [-18.003, 0.0, 0.0], [-2.968, 2.853, 41.411]], "species": ["Ga", "Ga", "Ga", "Ga", "Ga", "Ga", "Ga", "Ga", "Ga", "Ga", "Ga", "Ga", "Ga", "Ga", "Ga", "Ti", "Ti", "Ti", "Ti", "Ti", "Ti", "Ti", "Ti", "Ti", "Ti", "Ti", "Ga", "Ti", "Ga", "Ga", "Se", "Se", "Se", "Se", "Se", "Cd", "Cd", "Cd", "Te", "Cd", "Te", "Cd", "Te", "Te", "Cd", "Cd", "Se", "Cd", "Se", "Cd", "Se", "Cd", "Se", "Cd", "Cd", "Te", "Cd", "Te", "Cd", "Te", "Cd", "Te", "Se", "Cd", "Se", "Cd", "Se", "Cd", "Se", "Cd", "Cd", "Te", "Cd", "Te", "Cd", "Te", "Cd", "Te", "Se", "Cd", "Se", "Cd", "Se", "Cd", "Se", "Cd", "Cd", "Te", "Cd", "Te", "Cd", "Te", "Cd", "Te", "Se", "Cd", "Se", "Cd", "Se", "Cd", "Se", "Cd", "Cd", "Cd", "Cd", "Te", "Cd", "Te", "Te", "Te", "Cd", "Se", "Se", "Se", "Cd", "Cd", "Se", "Cd", "Cd", "Cd", "Cd", "Cd", "Te", "Te", "Te", "Te", "Te", "Se", "Ti", "Ga", "Ti", "Ti", "Ti", "Ti", "Ti", "Ti", "Ti", "Ga", "Ti", "Ti", "Ti", "Ga", "Ti", "Ga", "Ga", "Ga", "Ga", "Ga", "Ga", "Ga", "Ga", "Ga", "Ga", "Ga", "Ga", "Ga", "Ga", "Ga", "Ti", "Ti", "Ti", "Ti", "Ti", "Ti", "Ti", "Ti", "Ti", "Ti", "Ti", "Ti", "Ga", "Ga", "Ga", "Ga", "Ga", "Ga", "Ga", "Ga", "Ga", "Ga", "Ga", "Ga", "Ga", "Ga", "Ga", "Ga", "Ga", "Ga", "Ti", "Ti", "Ti", "Ti", "Ti", "Ti", "Ti", "Ti", "Ti", "Ti", "Ti", "Ti", "Ga", "Ga", "Ga"], "cartesian_positions_angstrom": [[-8.878, 4.144, -15.441], [-17.261, 5.29, -15.375], [-12.406, 2.76, -15.425], [-10.167, 1.478, -15.424], [-13.67, 0.124, -15.404], [-0.406, 2.783, -15.378], [-7.676, 0.148, -15.401], [-5.284, 5.315, -15.398], [-11.279, 5.303, -15.424], [-6.385, 2.867, -15.369], [-14.896, 4.103, -15.373], [-16.13, 1.474, -15.355], [-2.9, 4.139, -15.377], [-1.671, 0.124, -15.375], [-4.128, 1.517, -15.381], [-6.004, 0.954, -13.526], [-10.482, 3.398, -13.501], [-18.001, 0.852, -13.464], [-9.505, 6.079, -13.474], [-13.029, 4.438, -13.485], [-12.092, 0.899, -13.451], [-16.58, 3.433, -13.372], [-1.145, 4.469, -13.38], [-15.322, 6.073, -13.342], [-7.237, 4.487, -13.366], [-3.432, 6.061, -13.343], [-8.323, 2.024, -13.377], [-4.49, 3.509, -13.304], [-2.295, 2.044, -13.404], [-14.359, 2.193, -13.32], [-5.542, 5.619, -11.728], [-17.253, 5.433, -11.677], [-13.387, 5.933, -11.533], [-2.748, 4.39, -11.441], [-9.109, 4.565, -11.463], [-6.329, 2.592, -11.234], [-11.984, 2.792, -11.213], [-0.411, 2.529, -11.185], [-15.777, 1.902, -9.255], [-9.086, 6.13, -9.222], [-2.137, 1.454, -9.105], [-4.459, 6.147, -9.086], [-11.25, 1.601, -8.81], [-6.8, 1.448, -8.779], [-13.648, 0.136, -8.782], [-17.761, -0.016, -8.735], [-13.542, 4.755, -6.738], [-15.746, 3.191, -6.801], [-9.002, 4.818, -6.786], [-11.228, 3.389, -6.662], [-4.459, 4.711, -6.79], [-6.773, 3.36, -6.704], [0.013, 4.669, -6.692], [-2.247, 3.167, -6.868], [-13.502, 6.213, -4.5], [-15.753, 1.58, -4.5], [-9.002, 6.213, -4.5], [-11.252, 1.58, -4.5], [-4.501, 6.213, -4.5], [-6.751, 1.58, -4.5], [0.0, 6.213, -4.5], [-2.25, 1.58, -4.5], [-13.502, 4.744, -2.25], [-15.753, 3.273, -2.25], [-9.002, 4.744, -2.25], [-11.252, 3.273, -2.25], [-4.501, 4.744, -2.25], [-6.751, 3.273, -2.25], [0.0, 4.744, -2.25], [-2.25, 3.273, -2.25], [-13.502, 6.213, 0.0], [-15.753, 1.58, 0.0], [-9.002, 6.213, 0.0], [-11.252, 1.58, 0.0], [-4.501, 6.213, 0.0], [-6.751, 1.58, 0.0], [0.0, 6.213, 0.0], [-2.25, 1.58, 0.0], [-13.502, 4.744, 2.25], [-15.753, 3.273, 2.25], [-9.002, 4.744, 2.25], [-11.252, 3.273, 2.25], [-4.501, 4.744, 2.25], [-6.751, 3.273, 2.25], [0.0, 4.744, 2.25], [-2.25, 3.273, 2.25], [-13.502, 6.213, 4.5], [-15.753, 1.58, 4.5], [-9.002, 6.213, 4.5], [-11.252, 1.58, 4.5], [-4.501, 6.213, 4.5], [-6.751, 1.58, 4.5], [0.0, 6.213, 4.5], [-2.25, 1.58, 4.5], [-13.533, 4.753, 6.749], [-15.719, 3.197, 6.817], [-8.981, 4.708, 6.698], [-11.287, 3.312, 6.731], [-4.518, 4.777, 6.765], [-6.713, 3.236, 6.787], [0.017, 4.656, 6.662], [-2.294, 3.291, 6.748], [-8.985, 0.037, 8.774], [-18.004, 6.159, 8.832], [-4.481, 6.22, 9.047], [-11.311, 1.56, 8.934], [-13.542, 6.158, 9.049], [-2.222, 1.536, 8.955], [-15.779, 1.517, 9.1], [-6.716, 1.668, 9.135], [-11.142, 3.319, 11.074], [-9.13, 5.032, 11.052], [-0.017, 4.689, 11.04], [-13.546, 4.481, 11.128], [-6.815, 3.601, 11.208], [-2.201, 3.155, 11.218], [-4.351, 4.722, 11.239], [-15.864, 3.134, 11.418], [-0.362, 5.638, 13.488], [-9.488, 5.992, 13.617], [-3.408, 5.431, 13.732], [-13.387, 4.601, 13.775], [-10.535, 2.569, 13.833], [-5.911, 1.054, 13.846], [-13.964, 1.313, 13.912], [-2.272, 2.115, 14.012], [-7.155, 4.131, 14.018], [-16.683, 2.956, 14.074], [-16.094, 1.086, 15.888], [-11.271, 5.07, 15.892], [-9.055, 3.755, 15.922], [-1.495, 6.315, 15.916], [-12.407, 2.644, 15.921], [-4.129, 1.016, 15.941], [-7.434, 6.209, 15.963], [-0.341, 2.697, 15.968], [-15.039, 3.688, 15.985], [-17.237, 5.102, 16.008], [-10.04, 1.01, 16.058], [-2.924, 3.794, 16.095], [-6.395, 2.633, 16.063], [-5.162, 4.946, 16.101], [-13.536, 6.187, 16.091], [-17.854, 0.691, 17.945], [-10.642, 3.004, 17.95], [-8.245, 1.826, 17.95], [-14.25, 1.826, 17.965], [-9.36, 5.632, 17.959], [-2.225, 1.836, 17.958], [-7.149, 4.344, 17.983], [-5.851, 0.677, 17.988], [-1.08, 4.391, 17.977], [-15.395, 5.652, 17.98], [-16.63, 2.984, 17.983], [-3.324, 5.708, 17.989], [-13.128, 4.294, 17.96], [-11.861, 0.67, 17.971], [-4.599, 2.98, 17.997], [-7.475, 6.233, 19.959], [-1.472, 6.25, 19.983], [-13.488, 6.226, 19.943], [-6.423, 2.636, 19.965], [-0.398, 2.63, 19.976], [-12.407, 2.624, 19.969], [-9.008, 3.76, 19.961], [-2.984, 3.764, 19.958], [-15.002, 3.738, 19.959], [-10.062, 1.038, 19.957], [-4.061, 1.052, 19.993], [-16.076, 1.034, 19.993], [-5.228, 5.0, 20.004], [-17.241, 4.994, 20.009], [-11.247, 4.996, 19.988], [-5.856, 0.683, 21.997], [-17.866, 0.673, 22.002], [-11.86, 0.675, 21.98], [-10.617, 2.994, 21.988], [-4.61, 2.998, 21.994], [-16.624, 2.986, 21.994], [-7.128, 4.334, 21.992], [-1.136, 4.322, 21.999], [-13.131, 4.327, 21.984], [-8.24, 1.846, 21.992], [-2.241, 1.84, 22.0], [-14.24, 1.824, 21.981], [-9.346, 5.669, 21.986], [-3.343, 5.661, 22.001], [-15.348, 5.655, 21.992], [-7.477, 6.255, 24.017], [-1.488, 6.234, 24.021], [-13.483, 6.225, 24.013], [-6.405, 2.636, 24.0], [-0.407, 2.611, 24.016], [-12.415, 2.632, 23.993], [-8.991, 3.775, 24.038], [-2.991, 3.744, 24.045], [-15.008, 3.748, 24.016], [-10.069, 1.052, 23.997], [-4.079, 1.042, 24.021], [-16.075, 1.025, 24.01], [-5.235, 4.998, 23.984], [-17.255, 4.985, 23.971], [-11.232, 5.002, 23.969]]}}, {"contact_face": "(001)", "contact_strains_percent": [2.0, -4.5], "area_angstrom2": 113.9, "formula": "Cd48Ga57Se27Te24Ti48", "electron_barrier_eV": -0.37, "hole_barrier_eV": 1.47, "interface_energy_J_per_m2": 0.79, "rough_electron_barriers_at_the_semiconductors_upper_and_lower_faces_from_the_field_in_its_middle_eV": [-0.45, -0.29], "k_mesh": [4, 2, 1], "largest_force_eV_per_angstrom": 0.042, "relaxation_settled": true, "thickest_mixed_layer_angstrom": 0.0, "contact_atoms": 105, "contact_atoms_over_3.6_angstrom_from_the_semiconductors": 74, "structure_from_the_learned_potential": {"lattice_angstrom": [[-9.002, 0.0, 0.0], [-4.501, -12.648, 0.0], [-2.168, 3.087, 41.76]], "species": ["Ga", "Ga", "Ga", "Ga", "Ga", "Ga", "Ga", "Ga", "Ga", "Ga", "Ga", "Ga", "Ga", "Ga", "Ga", "Ti", "Ti", "Ti", "Ga", "Ga", "Ti", "Ti", "Ti", "Ti", "Ti", "Ti", "Ti", "Ga", "Ti", "Ti", "Se", "Se", "Te", "Te", "Te", "Te", "Cd", "Cd", "Cd", "Cd", "Cd", "Se", "Se", "Se", "Se", "Cd", "Cd", "Cd", "Te", "Te", "Te", "Cd", "Te", "Cd", "Cd", "Cd", "Se", "Cd", "Se", "Cd", "Se", "Cd", "Se", "Cd", "Cd", "Te", "Cd", "Te", "Cd", "Te", "Cd", "Te", "Se", "Cd", "Se", "Cd", "Se", "Cd", "Se", "Cd", "Cd", "Te", "Cd", "Te", "Cd", "Te", "Cd", "Te", "Se", "Cd", "Se", "Cd", "Se", "Cd", "Se", "Cd", "Cd", "Te", "Cd", "Te", "Cd", "Te", "Cd", "Te", "Se", "Cd", "Se", "Cd", "Se", "Cd", "Se", "Cd", "Cd", "Cd", "Te", "Cd", "Te", "Te", "Te", "Cd", "Cd", "Cd", "Cd", "Cd", "Se", "Se", "Se", "Se", "Se", "Ga", "Ga", "Ti", "Ti", "Ti", "Ti", "Ti", "Ti", "Ti", "Ti", "Ga", "Ti", "Ti", "Ti", "Ti", "Ga", "Ga", "Ga", "Ga", "Ga", "Ga", "Ga", "Ga", "Ga", "Ga", "Ga", "Ga", "Ga", "Ga", "Ga", "Ti", "Ti", "Ti", "Ti", "Ti", "Ti", "Ti", "Ti", "Ti", "Ti", "Ti", "Ti", "Ga", "Ga", "Ga", "Ga", "Ga", "Ga", "Ga", "Ga", "Ga", "Ga", "Ga", "Ga", "Ga", "Ga", "Ga", "Ga", "Ga", "Ga", "Ti", "Ti", "Ti", "Ti", "Ti", "Ti", "Ti", "Ti", "Ti", "Ti", "Ti", "Ti", "Ga", "Ga", "Ga"], "cartesian_positions_angstrom": [[-5.723, -8.407, -18.138], [-6.503, -5.96, -18.109], [-2.886, -7.552, -18.077], [-4.793, -11.031, -18.067], [-9.37, -6.823, -18.068], [-8.326, -0.849, -18.038], [-8.411, -9.301, -18.053], [-7.374, -11.719, -18.037], [-10.957, -10.177, -18.038], [-3.813, -5.064, -18.011], [-10.162, -12.615, -18.015], [-4.769, -2.626, -18.012], [-7.358, -3.283, -18.004], [-1.926, -1.711, -17.992], [-10.255, -4.166, -17.99], [-4.667, -6.961, -16.205], [-7.619, -7.482, -16.204], [-6.439, -9.938, -16.151], [-8.369, -5.026, -16.128], [-3.72, -0.803, -16.122], [-11.95, -11.72, -16.074], [-5.815, -4.446, -16.08], [-5.715, -12.6, -15.995], [-10.903, -5.857, -15.995], [-10.428, -8.555, -15.999], [-9.157, -2.595, -15.98], [-6.236, -1.656, -15.982], [-3.962, -9.373, -15.963], [-3.054, -3.264, -15.916], [-9.086, -11.057, -15.911], [-8.13, -0.85, -14.423], [-5.02, -3.088, -14.196], [-6.27, -6.391, -14.06], [-10.926, -10.295, -13.865], [-10.324, -4.234, -13.782], [-6.972, -11.041, -13.761], [-9.215, -7.235, -13.74], [-3.311, -7.215, -13.714], [-1.922, -1.371, -13.656], [-5.04, -0.258, -13.565], [-6.531, -9.345, -11.391], [-4.224, -7.978, -11.274], [-8.835, -7.941, -11.205], [-9.285, -1.397, -11.181], [-4.609, -1.377, -11.16], [-2.428, -3.045, -11.16], [-11.013, -9.444, -11.006], [-6.975, -2.586, -10.97], [-6.759, -10.936, -9.056], [-6.696, -4.712, -9.159], [-2.247, -4.77, -9.028], [-4.463, -6.48, -9.039], [-11.315, -11.167, -8.904], [-8.938, -6.391, -8.986], [-0.163, -0.115, -8.856], [-8.955, -12.651, -8.84], [-9.018, -7.882, -6.773], [-11.27, -9.359, -6.722], [-4.519, -7.885, -6.773], [-6.767, -9.356, -6.716], [-4.482, -1.611, -6.736], [-6.719, -3.126, -6.784], [-8.983, -1.642, -6.712], [-2.24, -3.079, -6.734], [-9.002, -6.435, -4.5], [-11.252, -11.068, -4.5], [-4.501, -6.435, -4.5], [-6.751, -11.068, -4.5], [-4.501, -0.111, -4.5], [-6.751, -4.744, -4.5], [-9.002, -0.111, -4.5], [-2.25, -4.744, -4.5], [-9.002, -7.905, -2.25], [-11.252, -9.375, -2.25], [-4.501, -7.905, -2.25], [-6.751, -9.375, -2.25], [-4.501, -1.581, -2.25], [-6.751, -3.051, -2.25], [-9.002, -1.581, -2.25], [-2.25, -3.051, -2.25], [-9.002, -6.435, 0.0], [-11.252, -11.068, 0.0], [-4.501, -6.435, 0.0], [-6.751, -11.068, 0.0], [-4.501, -0.111, 0.0], [-6.751, -4.744, 0.0], [-9.002, -0.111, 0.0], [-2.25, -4.744, 0.0], [-9.002, -7.905, 2.25], [-11.252, -9.375, 2.25], [-4.501, -7.905, 2.25], [-6.751, -9.375, 2.25], [-4.501, -1.581, 2.25], [-6.751, -3.051, 2.25], [-9.002, -1.581, 2.25], [-2.25, -3.051, 2.25], [-9.002, -6.435, 4.5], [-11.252, -11.068, 4.5], [-4.501, -6.435, 4.5], [-6.751, -11.068, 4.5], [-4.501, -0.111, 4.5], [-6.751, -4.744, 4.5], [-9.002, -0.111, 4.5], [-2.25, -4.744, 4.5], [-9.04, -7.956, 6.716], [-11.313, -9.347, 6.67], [-4.479, -7.82, 6.785], [-6.715, -9.204, 6.552], [-4.54, -1.547, 6.872], [-6.752, -3.143, 6.826], [-8.98, -1.624, 6.784], [-2.287, -2.99, 6.693], [-8.889, -12.387, 8.867], [-13.48, -12.692, 8.883], [-2.121, -4.861, 8.845], [-4.457, -6.362, 9.047], [-6.588, -10.862, 8.803], [-11.276, -10.971, 8.975], [-6.852, -4.946, 9.076], [-9.03, -6.802, 9.098], [-11.956, -9.796, 11.382], [-6.058, -10.07, 11.421], [-2.279, -4.174, 11.521], [-8.185, -4.602, 11.531], [-9.314, -8.1, 11.634], [-0.338, -0.179, 11.759], [-3.978, -7.061, 11.785], [-8.544, -11.735, 11.858], [-6.025, -2.112, 12.097], [-6.053, -6.117, 13.526], [-1.594, -2.051, 13.578], [-8.082, -9.64, 13.5], [-11.223, -7.974, 13.565], [-5.169, -8.562, 13.602], [-6.794, -12.263, 13.599], [-8.552, -6.822, 13.639], [-4.124, -11.174, 13.624], [-8.044, -1.27, 13.645], [-4.078, -2.818, 13.698], [-10.618, -10.493, 13.77], [-5.225, -0.278, 13.73], [-3.467, -5.485, 13.755], [-9.721, -4.369, 13.879], [-6.829, -3.731, 13.896], [-6.03, -10.397, 15.574], [-6.988, -7.951, 15.596], [-9.538, -8.649, 15.612], [-12.392, -9.523, 15.617], [-8.602, -11.29, 15.614], [-0.576, -0.223, 15.646], [-3.369, -1.11, 15.66], [-11.525, -12.191, 15.655], [-4.154, -7.103, 15.659], [-10.522, -6.23, 15.676], [-5.048, -4.468, 15.725], [-2.502, -3.729, 15.729], [-7.878, -5.319, 15.74], [-8.678, -2.824, 15.748], [-6.0, -1.975, 15.751], [-8.58, -6.976, 17.676], [-4.068, -2.724, 17.712], [-4.086, -11.161, 17.666], [-11.325, -7.999, 17.667], [-6.812, -3.762, 17.693], [-6.815, -12.194, 17.665], [-9.728, -4.42, 17.684], [-5.201, -0.18, 17.665], [-5.216, -8.639, 17.636], [-3.464, -5.472, 17.687], [-7.965, -1.207, 17.71], [-7.954, -9.671, 17.651], [-6.026, -6.213, 17.722], [-1.512, -1.976, 17.739], [-10.518, -10.416, 17.674], [-7.901, -5.315, 19.685], [-3.383, -1.078, 19.7], [-12.386, -9.54, 19.681], [-9.554, -8.667, 19.676], [-5.053, -4.435, 19.692], [-0.55, -0.21, 19.702], [-10.523, -6.207, 19.685], [-6.006, -1.971, 19.698], [-6.005, -10.412, 19.686], [-4.148, -7.106, 19.681], [-8.64, -2.871, 19.704], [-8.638, -11.293, 19.682], [-2.479, -3.745, 19.699], [-11.461, -12.162, 19.694], [-6.971, -7.974, 19.677], [-8.592, -6.973, 21.682], [-4.08, -2.717, 21.702], [-4.056, -11.165, 21.714], [-11.325, -7.994, 21.686], [-6.81, -3.763, 21.702], [-6.815, -12.196, 21.72], [-9.744, -4.425, 21.703], [-5.193, -0.183, 21.718], [-5.194, -8.634, 21.715], [-3.476, -5.462, 21.689], [-7.942, -1.217, 21.706], [-7.947, -9.672, 21.693], [-6.028, -6.212, 21.637], [-1.513, -1.976, 21.683], [-10.501, -10.413, 21.708]]}, "structure_relaxed_in_r2scan": {"lattice_angstrom": [[-9.002, 0.0, 0.0], [-4.501, -12.648, 0.0], [-2.167, 3.073, 41.739]], "species": ["Ga", "Ga", "Ga", "Ga", "Ga", "Ga", "Ga", "Ga", "Ga", "Ga", "Ga", "Ga", "Ga", "Ga", "Ga", "Ti", "Ti", "Ti", "Ga", "Ga", "Ti", "Ti", "Ti", "Ti", "Ti", "Ti", "Ti", "Ga", "Ti", "Ti", "Se", "Se", "Te", "Te", "Te", "Te", "Cd", "Cd", "Cd", "Cd", "Cd", "Se", "Se", "Se", "Se", "Cd", "Cd", "Cd", "Te", "Te", "Te", "Cd", "Te", "Cd", "Cd", "Cd", "Se", "Cd", "Se", "Cd", "Se", "Cd", "Se", "Cd", "Cd", "Te", "Cd", "Te", "Cd", "Te", "Cd", "Te", "Se", "Cd", "Se", "Cd", "Se", "Cd", "Se", "Cd", "Cd", "Te", "Cd", "Te", "Cd", "Te", "Cd", "Te", "Se", "Cd", "Se", "Cd", "Se", "Cd", "Se", "Cd", "Cd", "Te", "Cd", "Te", "Cd", "Te", "Cd", "Te", "Se", "Cd", "Se", "Cd", "Se", "Cd", "Se", "Cd", "Cd", "Cd", "Te", "Cd", "Te", "Te", "Te", "Cd", "Cd", "Cd", "Cd", "Cd", "Se", "Se", "Se", "Se", "Se", "Ga", "Ga", "Ti", "Ti", "Ti", "Ti", "Ti", "Ti", "Ti", "Ti", "Ga", "Ti", "Ti", "Ti", "Ti", "Ga", "Ga", "Ga", "Ga", "Ga", "Ga", "Ga", "Ga", "Ga", "Ga", "Ga", "Ga", "Ga", "Ga", "Ga", "Ti", "Ti", "Ti", "Ti", "Ti", "Ti", "Ti", "Ti", "Ti", "Ti", "Ti", "Ti", "Ga", "Ga", "Ga", "Ga", "Ga", "Ga", "Ga", "Ga", "Ga", "Ga", "Ga", "Ga", "Ga", "Ga", "Ga", "Ga", "Ga", "Ga", "Ti", "Ti", "Ti", "Ti", "Ti", "Ti", "Ti", "Ti", "Ti", "Ti", "Ti", "Ti", "Ga", "Ga", "Ga"], "cartesian_positions_angstrom": [[-5.744, -8.401, -18.112], [-6.504, -5.962, -18.099], [-2.898, -7.529, -18.065], [-4.789, -11.046, -18.036], [-9.378, -6.848, -18.062], [-8.338, -0.847, -17.998], [-8.405, -9.294, -18.029], [-7.389, -11.727, -18.029], [-10.966, -10.166, -18.027], [-3.817, -5.045, -18.017], [-10.217, -12.593, -18.004], [-4.79, -2.612, -18.019], [-7.395, -3.273, -18.004], [-1.931, -1.734, -17.99], [-10.271, -4.17, -17.998], [-4.666, -6.894, -16.208], [-7.612, -7.487, -16.177], [-6.432, -9.955, -16.131], [-8.384, -5.054, -16.203], [-3.776, -0.795, -16.143], [-11.96, -11.688, -16.025], [-5.832, -4.428, -16.103], [-5.728, -12.666, -16.016], [-10.923, -5.832, -15.992], [-10.406, -8.542, -15.993], [-9.196, -2.651, -15.973], [-6.301, -1.624, -16.012], [-3.95, -9.322, -16.085], [-3.112, -3.258, -15.939], [-9.088, -11.018, -15.927], [-8.211, -0.857, -14.408], [-5.112, -3.066, -14.167], [-6.263, -6.39, -14.028], [-10.96, -10.26, -13.818], [-10.296, -4.252, -13.731], [-6.964, -11.088, -13.735], [-9.19, -7.22, -13.756], [-3.285, -7.245, -13.754], [-2.035, -1.417, -13.701], [-5.137, -0.22, -13.629], [-6.506, -9.329, -11.445], [-4.195, -7.986, -11.248], [-8.816, -7.938, -11.182], [-9.221, -1.443, -11.122], [-4.531, -1.372, -11.176], [-2.359, -3.09, -11.178], [-10.978, -9.455, -10.996], [-6.886, -2.581, -11.043], [-6.72, -10.935, -9.063], [-6.678, -4.708, -9.172], [-2.25, -4.8, -8.998], [-4.478, -6.51, -9.045], [-11.274, -11.181, -8.875], [-8.926, -6.392, -9.006], [-0.129, -0.132, -8.854], [-8.905, -12.671, -8.868], [-9.004, -7.872, -6.758], [-11.255, -9.34, -6.74], [-4.513, -7.891, -6.746], [-6.765, -9.354, -6.746], [-4.467, -1.611, -6.723], [-6.704, -3.121, -6.816], [-8.968, -1.648, -6.681], [-2.228, -3.072, -6.758], [-9.002, -6.435, -4.5], [-11.252, -11.068, -4.5], [-4.501, -6.435, -4.5], [-6.751, -11.068, -4.5], [-4.501, -0.111, -4.5], [-6.751, -4.744, -4.5], [-9.002, -0.111, -4.5], [-2.25, -4.744, -4.5], [-9.002, -7.905, -2.25], [-11.252, -9.375, -2.25], [-4.501, -7.905, -2.25], [-6.751, -9.375, -2.25], [-4.501, -1.581, -2.25], [-6.751, -3.051, -2.25], [-9.002, -1.581, -2.25], [-2.25, -3.051, -2.25], [-9.002, -6.435, 0.0], [-11.252, -11.068, 0.0], [-4.501, -6.435, 0.0], [-6.751, -11.068, 0.0], [-4.501, -0.111, 0.0], [-6.751, -4.744, 0.0], [-9.002, -0.111, 0.0], [-2.25, -4.744, 0.0], [-9.002, -7.905, 2.25], [-11.252, -9.375, 2.25], [-4.501, -7.905, 2.25], [-6.751, -9.375, 2.25], [-4.501, -1.581, 2.25], [-6.751, -3.051, 2.25], [-9.002, -1.581, 2.25], [-2.25, -3.051, 2.25], [-9.002, -6.435, 4.5], [-11.252, -11.068, 4.5], [-4.501, -6.435, 4.5], [-6.751, -11.068, 4.5], [-4.501, -0.111, 4.5], [-6.751, -4.744, 4.5], [-9.002, -0.111, 4.5], [-2.25, -4.744, 4.5], [-9.035, -7.951, 6.692], [-11.31, -9.346, 6.694], [-4.453, -7.79, 6.782], [-6.692, -9.17, 6.556], [-4.526, -1.536, 6.875], [-6.745, -3.135, 6.85], [-8.967, -1.609, 6.769], [-2.276, -2.977, 6.712], [-8.828, -12.429, 8.96], [-13.442, -12.682, 8.912], [-2.076, -4.814, 8.869], [-4.419, -6.316, 9.078], [-6.552, -10.835, 8.773], [-11.217, -10.972, 8.972], [-6.856, -4.954, 9.066], [-9.026, -6.84, 9.123], [-11.968, -9.836, 11.412], [-6.065, -10.042, 11.413], [-2.282, -4.138, 11.558], [-8.207, -4.574, 11.529], [-9.279, -8.162, 11.595], [-0.316, -0.164, 11.742], [-3.983, -7.075, 11.738], [-8.474, -11.886, 11.789], [-6.023, -2.103, 12.042], [-6.06, -6.137, 13.625], [-1.579, -2.07, 13.672], [-8.076, -9.68, 13.512], [-11.205, -7.962, 13.556], [-5.166, -8.558, 13.611], [-6.791, -12.283, 13.615], [-8.576, -6.858, 13.644], [-4.13, -11.177, 13.652], [-8.03, -1.302, 13.633], [-4.118, -2.811, 13.698], [-10.613, -10.477, 13.815], [-5.236, -0.24, 13.704], [-3.472, -5.498, 13.737], [-9.726, -4.419, 13.905], [-6.86, -3.748, 13.864], [-6.037, -10.407, 15.571], [-6.989, -7.984, 15.597], [-9.542, -8.646, 15.623], [-12.406, -9.519, 15.619], [-8.599, -11.311, 15.612], [-0.586, -0.247, 15.636], [-3.416, -1.111, 15.658], [-11.526, -12.211, 15.65], [-4.136, -7.109, 15.67], [-10.541, -6.239, 15.682], [-5.066, -4.472, 15.709], [-2.517, -3.733, 15.709], [-7.875, -5.348, 15.724], [-8.649, -2.848, 15.737], [-6.015, -1.982, 15.715], [-8.568, -6.982, 17.676], [-4.07, -2.726, 17.689], [-4.084, -11.159, 17.645], [-11.321, -8.015, 17.668], [-6.825, -3.78, 17.681], [-6.824, -12.218, 17.652], [-9.724, -4.427, 17.651], [-5.213, -0.182, 17.656], [-5.22, -8.639, 17.634], [-3.478, -5.475, 17.672], [-7.99, -1.217, 17.688], [-7.969, -9.691, 17.644], [-6.027, -6.22, 17.709], [-1.524, -1.994, 17.725], [-10.525, -10.426, 17.652], [-7.928, -5.32, 19.684], [-3.413, -1.088, 19.687], [-12.417, -9.546, 19.678], [-9.562, -8.678, 19.675], [-5.063, -4.434, 19.682], [-0.566, -0.21, 19.696], [-10.522, -6.217, 19.676], [-6.022, -1.973, 19.688], [-6.019, -10.425, 19.683], [-4.132, -7.111, 19.674], [-8.634, -2.881, 19.691], [-8.626, -11.305, 19.679], [-2.486, -3.767, 19.688], [-11.48, -12.178, 19.682], [-6.976, -7.992, 19.68], [-8.579, -6.977, 21.683], [-4.076, -2.726, 21.694], [-4.063, -11.162, 21.724], [-11.325, -8.007, 21.683], [-6.824, -3.774, 21.7], [-6.827, -12.219, 21.711], [-9.746, -4.433, 21.703], [-5.208, -0.185, 21.712], [-5.202, -8.624, 21.705], [-3.489, -5.474, 21.684], [-7.974, -1.225, 21.707], [-7.965, -9.688, 21.71], [-6.033, -6.21, 21.644], [-1.525, -1.993, 21.675], [-10.517, -10.421, 21.685]]}}, {"contact_face": "(110)", "contact_strains_percent": [6.0, 2.0], "area_angstrom2": 113.9, "formula": "Cd37Ga62Se25Te20Ti45", "electron_barrier_eV": -0.14, "hole_barrier_eV": 1.24, "interface_energy_J_per_m2": 0.88, "rough_electron_barriers_at_the_semiconductors_upper_and_lower_faces_from_the_field_in_its_middle_eV": [0.05, -0.33], "k_mesh": [4, 2, 1], "largest_force_eV_per_angstrom": 0.084, "relaxation_settled": true, "thickest_mixed_layer_angstrom": 0.7, "contact_atoms": 107, "contact_atoms_over_3.6_angstrom_from_the_semiconductors": 72, "structure_from_the_learned_potential": {"lattice_angstrom": [[9.002, 0.0, 0.0], [0.0, 12.648, 0.0], [1.242, 5.648, 38.272]], "species": ["Ti", "Ga", "Ti", "Ti", "Ga", "Ga", "Ga", "Ga", "Ti", "Ga", "Ti", "Ti", "Ti", "Ga", "Ga", "Ga", "Ti", "Ga", "Se", "Ti", "Ga", "Ti", "Ti", "Ti", "Se", "Se", "Se", "Se", "Te", "Te", "Te", "Te", "Cd", "Cd", "Cd", "Cd", "Se", "Cd", "Se", "Cd", "Se", "Cd", "Se", "Cd", "Cd", "Te", "Cd", "Te", "Cd", "Te", "Cd", "Te", "Se", "Cd", "Se", "Cd", "Se", "Cd", "Se", "Cd", "Cd", "Te", "Cd", "Te", "Cd", "Te", "Cd", "Te", "Se", "Cd", "Se", "Cd", "Se", "Cd", "Se", "Cd", "Cd", "Te", "Cd", "Te", "Cd", "Te", "Cd", "Te", "Se", "Cd", "Se", "Cd", "Se", "Cd", "Se", "Cd", "Cd", "Cd", "Cd", "Te", "Te", "Te", "Cd", "Te", "Se", "Cd", "Se", "Se", "Se", "Ga", "Ti", "Ti", "Ga", "Ti", "Ga", "Ga", "Ti", "Ga", "Ga", "Ti", "Ti", "Ga", "Ti", "Ti", "Ti", "Ga", "Ga", "Ga", "Ga", "Ga", "Ga", "Ga", "Ga", "Ti", "Ti", "Ti", "Ga", "Ga", "Ga", "Ga", "Ga", "Ga", "Ti", "Ti", "Ti", "Ti", "Ti", "Ti", "Ga", "Ga", "Ga", "Ga", "Ga", "Ga", "Ti", "Ti", "Ti", "Ga", "Ga", "Ga", "Ga", "Ga", "Ga", "Ti", "Ti", "Ti", "Ga", "Ga", "Ga", "Ga", "Ga", "Ga", "Ti", "Ti", "Ti", "Ti", "Ti", "Ti", "Ga", "Ga", "Ga", "Ga", "Ga", "Ga", "Ti", "Ti", "Ti", "Ga", "Ga", "Ga", "Ga", "Ga", "Ga"], "cartesian_positions_angstrom": [[7.524, 1.436, -14.537], [2.967, 11.98, -14.461], [7.343, 9.816, -14.436], [7.397, 5.696, -14.441], [2.908, 7.81, -14.369], [2.811, 3.669, -14.11], [5.82, 3.704, -13.478], [5.658, 11.889, -13.392], [1.199, 1.369, -13.34], [5.754, 7.751, -13.317], [1.042, 5.627, -13.201], [0.946, 10.002, -13.172], [3.925, 5.816, -12.842], [8.086, 12.007, -12.762], [8.374, 3.404, -12.8], [8.432, 7.746, -12.723], [3.868, 9.885, -12.786], [3.852, 1.731, -12.484], [2.315, 11.942, -12.077], [6.479, 1.525, -12.111], [2.14, 7.852, -11.911], [6.924, 5.725, -11.694], [6.844, 9.543, -11.53], [2.323, 3.692, -11.383], [0.199, 4.85, -10.775], [4.616, 4.692, -10.696], [8.87, 10.592, -10.689], [4.782, 10.369, -10.505], [6.821, 7.794, -9.206], [6.75, 1.598, -9.286], [2.248, 1.738, -9.227], [2.241, 8.052, -9.086], [0.034, -0.002, -8.88], [4.464, -0.053, -8.937], [4.412, 6.419, -8.607], [0.148, 6.397, -8.453], [8.967, 11.066, -6.741], [6.735, 9.533, -6.825], [8.981, 4.587, -6.616], [6.706, 3.153, -6.844], [4.521, 11.074, -6.737], [2.247, 9.655, -6.725], [4.506, 4.667, -6.662], [2.273, 3.174, -6.796], [9.002, 12.537, -4.5], [6.751, 7.905, -4.5], [9.002, 6.213, -4.5], [6.751, 1.58, -4.5], [4.501, 12.537, -4.5], [2.25, 7.905, -4.5], [4.501, 6.213, -4.5], [2.25, 1.58, -4.5], [9.002, 11.068, -2.25], [6.751, 9.598, -2.25], [9.002, 4.744, -2.25], [6.751, 3.273, -2.25], [4.501, 11.068, -2.25], [2.25, 9.598, -2.25], [4.501, 4.744, -2.25], [2.25, 3.273, -2.25], [9.002, 12.537, 0.0], [6.751, 7.905, 0.0], [9.002, 6.213, 0.0], [6.751, 1.58, 0.0], [4.501, 12.537, 0.0], [2.25, 7.905, 0.0], [4.501, 6.213, 0.0], [2.25, 1.58, 0.0], [9.002, 11.068, 2.25], [6.751, 9.598, 2.25], [9.002, 4.744, 2.25], [6.751, 3.273, 2.25], [4.501, 11.068, 2.25], [2.25, 9.598, 2.25], [4.501, 4.744, 2.25], [2.25, 3.273, 2.25], [9.002, 12.537, 4.5], [6.751, 7.905, 4.5], [9.002, 6.213, 4.5], [6.751, 1.58, 4.5], [4.501, 12.537, 4.5], [2.25, 7.905, 4.5], [4.501, 6.213, 4.5], [2.25, 1.58, 4.5], [8.96, 10.962, 6.665], [6.781, 9.372, 6.928], [9.038, 4.716, 6.693], [6.676, 3.392, 6.672], [4.573, 10.879, 6.632], [2.238, 9.493, 6.865], [4.468, 4.866, 6.791], [2.339, 3.323, 6.683], [9.03, 6.422, 8.687], [4.774, -0.023, 8.544], [8.907, 0.029, 8.683], [2.444, 1.474, 8.81], [6.718, 1.968, 9.12], [2.28, 8.0, 9.305], [4.213, 5.806, 9.393], [6.536, 7.604, 9.294], [8.8, 10.624, 10.497], [4.122, 3.054, 10.659], [4.873, 11.1, 10.852], [8.813, 4.94, 11.096], [0.174, 1.244, 11.388], [2.862, 5.107, 11.922], [7.085, 6.854, 11.994], [7.137, 2.953, 11.964], [2.542, 9.121, 12.007], [7.006, 11.327, 12.078], [2.707, 0.898, 12.103], [5.34, 8.956, 12.447], [0.93, 11.467, 12.598], [5.343, 4.994, 12.64], [5.394, 0.915, 12.63], [0.924, 6.884, 12.691], [0.971, 3.12, 12.802], [8.104, 9.087, 13.287], [3.679, 11.31, 13.259], [3.633, 7.104, 13.58], [3.656, 2.924, 13.617], [8.041, 0.8, 13.639], [8.022, 4.969, 13.758], [6.158, 2.899, 14.425], [6.138, 7.099, 14.454], [1.585, 9.207, 14.436], [6.05, 11.181, 14.432], [1.727, 5.024, 14.551], [1.666, 0.819, 14.529], [8.612, 11.264, 15.117], [8.678, 7.122, 15.208], [8.668, 2.892, 15.282], [4.262, 0.753, 15.266], [4.288, 5.01, 15.341], [4.218, 9.217, 15.238], [7.071, 0.751, 16.272], [7.094, 5.015, 16.309], [7.077, 9.19, 16.207], [2.446, 2.896, 16.265], [2.435, 7.123, 16.25], [2.414, 11.31, 16.184], [5.326, 2.878, 16.893], [5.312, 7.114, 16.919], [5.299, 11.305, 16.886], [0.645, 0.755, 16.944], [0.649, 5.019, 16.977], [0.644, 9.218, 16.928], [3.503, 0.762, 17.796], [3.514, 5.006, 17.844], [3.503, 9.224, 17.79], [8.038, 2.884, 18.013], [8.036, 7.123, 18.028], [8.039, 11.3, 17.967], [6.096, 0.764, 18.738], [6.108, 5.003, 18.76], [6.104, 9.21, 18.744], [1.602, 2.925, 18.73], [1.616, 7.118, 18.724], [1.613, 11.33, 18.686], [4.151, 2.868, 19.491], [4.165, 7.128, 19.538], [4.153, 11.319, 19.496], [8.709, 0.764, 19.645], [8.702, 5.006, 19.683], [8.715, 9.212, 19.66], [2.538, 0.771, 20.54], [2.567, 4.99, 20.565], [2.578, 9.229, 20.545], [6.895, 2.879, 20.576], [6.876, 7.113, 20.688], [6.905, 11.316, 20.555], [0.777, 2.866, 21.198], [0.82, 7.109, 21.208], [0.797, 11.328, 21.175], [5.106, 0.773, 21.221], [5.129, 4.982, 21.207], [5.146, 9.231, 21.286], [7.934, 0.765, 22.162], [7.974, 4.954, 22.192], [7.996, 9.241, 22.168], [3.478, 2.855, 22.297], [3.585, 7.14, 22.35], [3.502, 11.334, 22.312], [1.552, 0.775, 23.078], [1.569, 4.949, 23.052], [1.619, 9.238, 23.028], [6.052, 2.875, 23.03], [6.124, 7.106, 23.309], [6.076, 11.326, 22.999]]}, "structure_relaxed_in_r2scan": {"lattice_angstrom": [[9.002, 0.0, 0.0], [0.0, 12.648, 0.0], [1.233, 5.654, 38.248]], "species": ["Ti", "Ga", "Ti", "Ti", "Ga", "Ga", "Ga", "Ga", "Ti", "Ga", "Ti", "Ti", "Ti", "Ga", "Ga", "Ga", "Ti", "Ga", "Se", "Ti", "Ga", "Ti", "Ti", "Ti", "Se", "Se", "Se", "Se", "Te", "Te", "Te", "Te", "Cd", "Cd", "Cd", "Cd", "Se", "Cd", "Se", "Cd", "Se", "Cd", "Se", "Cd", "Cd", "Te", "Cd", "Te", "Cd", "Te", "Cd", "Te", "Se", "Cd", "Se", "Cd", "Se", "Cd", "Se", "Cd", "Cd", "Te", "Cd", "Te", "Cd", "Te", "Cd", "Te", "Se", "Cd", "Se", "Cd", "Se", "Cd", "Se", "Cd", "Cd", "Te", "Cd", "Te", "Cd", "Te", "Cd", "Te", "Se", "Cd", "Se", "Cd", "Se", "Cd", "Se", "Cd", "Cd", "Cd", "Cd", "Te", "Te", "Te", "Cd", "Te", "Se", "Cd", "Se", "Se", "Se", "Ga", "Ti", "Ti", "Ga", "Ti", "Ga", "Ga", "Ti", "Ga", "Ga", "Ti", "Ti", "Ga", "Ti", "Ti", "Ti", "Ga", "Ga", "Ga", "Ga", "Ga", "Ga", "Ga", "Ga", "Ti", "Ti", "Ti", "Ga", "Ga", "Ga", "Ga", "Ga", "Ga", "Ti", "Ti", "Ti", "Ti", "Ti", "Ti", "Ga", "Ga", "Ga", "Ga", "Ga", "Ga", "Ti", "Ti", "Ti", "Ga", "Ga", "Ga", "Ga", "Ga", "Ga", "Ti", "Ti", "Ti", "Ga", "Ga", "Ga", "Ga", "Ga", "Ga", "Ti", "Ti", "Ti", "Ti", "Ti", "Ti", "Ga", "Ga", "Ga", "Ga", "Ga", "Ga", "Ti", "Ti", "Ti", "Ga", "Ga", "Ga", "Ga", "Ga", "Ga"], "cartesian_positions_angstrom": [[7.535, 1.454, -14.565], [2.98, 11.991, -14.482], [7.351, 9.799, -14.45], [7.408, 5.692, -14.471], [2.928, 7.811, -14.375], [2.777, 3.667, -14.102], [5.848, 3.682, -13.458], [5.688, 11.934, -13.457], [1.217, 1.362, -13.352], [5.737, 7.752, -13.309], [1.008, 5.635, -13.231], [0.96, 10.056, -13.208], [3.908, 5.787, -12.875], [8.089, 12.04, -12.763], [8.416, 3.382, -12.793], [8.388, 7.751, -12.78], [3.873, 9.922, -12.829], [3.874, 1.789, -12.518], [2.394, 11.994, -12.086], [6.49, 1.532, -12.063], [2.049, 7.877, -11.95], [6.913, 5.739, -11.711], [6.827, 9.479, -11.491], [2.308, 3.689, -11.365], [0.174, 4.831, -10.762], [4.621, 4.694, -10.687], [8.849, 10.668, -10.743], [4.77, 10.317, -10.497], [6.835, 7.774, -9.147], [6.759, 1.603, -9.235], [2.258, 1.708, -9.224], [2.226, 8.057, -9.093], [0.028, -0.006, -8.852], [4.498, -0.089, -8.996], [4.39, 6.405, -8.639], [0.162, 6.37, -8.441], [8.975, 11.052, -6.715], [6.728, 9.541, -6.837], [8.988, 4.572, -6.586], [6.698, 3.179, -6.835], [4.519, 11.079, -6.729], [2.259, 9.653, -6.737], [4.493, 4.674, -6.647], [2.277, 3.167, -6.82], [9.002, 12.537, -4.5], [6.751, 7.905, -4.5], [9.002, 6.213, -4.5], [6.751, 1.58, -4.5], [4.501, 12.537, -4.5], [2.25, 7.905, -4.5], [4.501, 6.213, -4.5], [2.25, 1.58, -4.5], [9.002, 11.068, -2.25], [6.751, 9.598, -2.25], [9.002, 4.744, -2.25], [6.751, 3.273, -2.25], [4.501, 11.068, -2.25], [2.25, 9.598, -2.25], [4.501, 4.744, -2.25], [2.25, 3.273, -2.25], [9.002, 12.537, 0.0], [6.751, 7.905, 0.0], [9.002, 6.213, 0.0], [6.751, 1.58, 0.0], [4.501, 12.537, 0.0], [2.25, 7.905, 0.0], [4.501, 6.213, 0.0], [2.25, 1.58, 0.0], [9.002, 11.068, 2.25], [6.751, 9.598, 2.25], [9.002, 4.744, 2.25], [6.751, 3.273, 2.25], [4.501, 11.068, 2.25], [2.25, 9.598, 2.25], [4.501, 4.744, 2.25], [2.25, 3.273, 2.25], [9.002, 12.537, 4.5], [6.751, 7.905, 4.5], [9.002, 6.213, 4.5], [6.751, 1.58, 4.5], [4.501, 12.537, 4.5], [2.25, 7.905, 4.5], [4.501, 6.213, 4.5], [2.25, 1.58, 4.5], [8.956, 10.956, 6.661], [6.772, 9.372, 6.941], [9.044, 4.71, 6.668], [6.672, 3.394, 6.707], [4.57, 10.883, 6.618], [2.237, 9.506, 6.894], [4.482, 4.891, 6.788], [2.358, 3.361, 6.662], [9.035, 6.429, 8.676], [4.752, -0.016, 8.543], [8.914, -0.002, 8.723], [2.428, 1.496, 8.739], [6.739, 1.916, 9.098], [2.292, 8.009, 9.324], [4.218, 5.793, 9.449], [6.568, 7.597, 9.252], [8.819, 10.579, 10.548], [4.005, 3.039, 10.691], [4.852, 11.112, 10.888], [8.769, 4.97, 11.113], [0.22, 1.203, 11.402], [2.852, 5.122, 11.955], [7.054, 6.87, 12.011], [7.12, 2.983, 12.027], [2.562, 9.107, 12.032], [6.993, 11.318, 12.101], [2.705, 0.883, 12.183], [5.339, 8.967, 12.457], [0.941, 11.453, 12.639], [5.331, 4.978, 12.666], [5.392, 0.937, 12.637], [0.952, 6.887, 12.711], [0.99, 3.126, 12.8], [8.116, 9.098, 13.302], [3.699, 11.301, 13.339], [3.692, 7.086, 13.579], [3.666, 2.921, 13.662], [8.05, 0.792, 13.636], [8.051, 4.991, 13.753], [6.155, 2.924, 14.442], [6.161, 7.105, 14.45], [1.562, 9.195, 14.439], [6.072, 11.162, 14.457], [1.714, 5.023, 14.554], [1.636, 0.835, 14.545], [8.608, 11.255, 15.11], [8.655, 7.139, 15.224], [8.642, 2.91, 15.277], [4.24, 0.743, 15.293], [4.292, 5.02, 15.364], [4.2, 9.216, 15.259], [7.079, 0.746, 16.273], [7.099, 5.022, 16.326], [7.068, 9.196, 16.232], [2.429, 2.909, 16.279], [2.417, 7.115, 16.248], [2.41, 11.299, 16.187], [5.345, 2.878, 16.891], [5.331, 7.128, 16.907], [5.318, 11.303, 16.898], [0.648, 0.762, 16.945], [0.658, 5.013, 16.972], [0.651, 9.217, 16.924], [3.523, 0.764, 17.791], [3.539, 5.008, 17.837], [3.522, 9.222, 17.791], [8.064, 2.877, 18.011], [8.069, 7.137, 18.032], [8.07, 11.295, 17.963], [6.093, 0.769, 18.728], [6.109, 5.012, 18.753], [6.102, 9.217, 18.745], [1.604, 2.869, 18.721], [1.627, 7.102, 18.71], [1.613, 11.307, 18.682], [4.13, 2.867, 19.463], [4.144, 7.133, 19.511], [4.128, 11.322, 19.476], [8.677, 0.762, 19.638], [8.674, 5.003, 19.671], [8.692, 9.224, 19.656], [2.538, 0.772, 20.539], [2.568, 4.992, 20.554], [2.567, 9.239, 20.544], [6.866, 2.878, 20.565], [6.858, 7.117, 20.681], [6.879, 11.322, 20.536], [0.77, 2.868, 21.163], [0.823, 7.107, 21.158], [0.785, 11.334, 21.148], [5.102, 0.773, 21.19], [5.128, 4.987, 21.183], [5.13, 9.246, 21.253], [7.959, 0.768, 22.124], [7.982, 4.963, 22.157], [8.004, 9.238, 22.138], [3.5, 2.878, 22.294], [3.585, 7.171, 22.326], [3.515, 11.325, 22.313], [1.558, 0.789, 23.042], [1.562, 4.962, 23.009], [1.599, 9.238, 22.997], [6.067, 2.833, 23.006], [6.132, 7.092, 23.273], [6.083, 11.334, 22.978]]}}], "notes_on_the_results": {"notes": ["in cells 1 and 4 the two interfaces together are rich in the semiconductor's anions, as the search could choose among a face's endings and add atoms; a real contact with fewer to draw on could have another barrier", "at electron barriers under 0.14 eV the Fermi level is inside r²SCAN's own conduction band, whose electrons may hold the barrier up", "the search could add or remove atoms at the chemical potentials given, as if from a reservoir, and the interface energy includes what that gained; had the two crystals been their only source, with pure elements left over or the alloy's proportions shifted, the same cells would give 1.33 J/m², or less if those elements reacted in turn"]}, "run_times": ["structure search with the learned potential PET-MAD, 4 runs (91 to 204 atoms): 578 to 1,162 s each on 16 vCPUs (AMD EPYC, Intel Xeon).", "r²SCAN relaxation in our DFT code (91 atoms): 102 s on 16 vCPUs (AMD EPYC).", "r²SCAN single point in our DFT code (91 atoms): 315 s on 16 vCPUs (AMD EPYC).", "r²SCAN relaxation in our DFT code, 3 runs (189 to 204 atoms): 143 to 422 s each on 60 vCPUs (AMD EPYC, Intel Xeon).", "r²SCAN single point in our DFT code, 3 runs (189 to 204 atoms): 147 to 313 s each on 60 vCPUs (AMD EPYC)."]}